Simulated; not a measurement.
{"formula": "BaScBi", "space_group": "I4/mmm", "property": "magnetic ground state among collinear orders", "method": {"name": "r²SCAN+rVV10", "program": "dft", "known_error": "On metals with no moment on V to Ni or in an f shell in our tests, it told rightly whether a magnet has a net moment or is an antiferromagnet in 4 of 7, gave moments to 7 of 18 that have no magnetic order, and made weak magnets' moments several times too large. Its competing phases and elements may have used any of our builds. Put on one zero, their energies agreed within 0.13 meV per atom in nine of ten, but about one magnetic run in fifty ended in another state."}, "notes": ["The moments are spins alone, and a site's is that within a sphere whose radius is about 0.4 of its atom's shortest bond.", "The values with spin–orbit coupling rest on a further run, with no atom moved and the spins started along c. All the others leave it out.", "The polarisation is averaged over about 0.1 eV.", "r²SCAN+rVV10 can give a metal moments that are too large, or that the real one lacks, and can choose the wrong order."], "caution": "Some of these results are doubtful; see the notes after them.", "structure": {"cell": {"a": 4.798, "c": 17.804}, "sites": [["Ba", "4e", 0, 0, 0.1732], ["Sc", "4c", 0, 0.5, 0], ["Bi", "4e", 0, 0, 0.3848]], "relaxed_in": "r²SCAN+rVV10", "starting_structure": "a calculated one from the Alexandria database"}, "values": {"magnetic_order": "ferromagnetic", "kind_of_order_is_decided_in_this_method": true, "net_moment_μB_per_formula_unit": 0.93, "magnetisation_T": 0.11, "site_moments_μB": {"Ba": 0.07, "Sc": 0.52, "Bi": -0.03}, "spin_polarisation_at_fermi_level_percent": 77, "with_spin_orbit": {"sizes_of_spin_moments_μB": {"Sc": 0.53}, "net_spin_moment_μB_per_formula_unit": 0.95}, "without_it_on_the_same_k_points": {"sizes_of_spin_moments_μB": {"Sc": 0.53}, "net_spin_moment_μB_per_formula_unit": 0.92}, "list_of_orders": [{"order": "parallel spins", "energy_meV_per_magnetic_atom": 0}, {"order": "spins opposed in none of the Sc–Sc pairs at 3.39 Å and all at 8.90 Å", "energy_meV_per_magnetic_atom": 11.7}, {"order": "spins opposed in 1/4 of the Sc–Sc pairs at 3.39 Å and none at 8.90 Å", "energy_meV_per_magnetic_atom": 30}, {"order": "spins opposed in half of the Sc–Sc pairs at 3.39 Å and half at 8.90 Å (0.4 μB on Sc)", "energy_meV_per_magnetic_atom": 64}]}, "ground_state": {"method": "r²SCAN+rVV10", "program": "dft", "energy_above_hull_meV_per_atom": 53}, "notes_on_the_results": {"notes": ["By their coarse meshes of k-points, the list's energies can be several meV off.", "This is the lowest state found from ten collinear starts. The list's distances and energies, per Sc, are from rougher runs with fewer k-points, on the structure relaxed from parallel spins. With the full k-points, and relaxed only where that promised a gain, the best other state lies 10.9 meV per Sc higher. The list leaves out further states, from +67 up."]}}